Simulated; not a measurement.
{"fragment": "Al(dmap)(CH3)", "formula": "AlC6H15NO", "abbreviations": {"dmap": "1-dimethylamino-2-propoxide, C5H12NO"}, "face": "Ni₂Al₃(10-11)", "about": "Part of a network of reactions for the thermal atomic layer deposition of Ni2Al3 on itself. The slab was cut from the crystal at rev-vdW-DF2's lattice (a = 4.023, c = 4.895 Å), and is 8.5 Å thick, with its lowest 56% of atoms held and Al outermost. In rev-vdW-DF2 it had the lowest surface energy of 27 endings of 9 low-index faces that aren't polar, each in its smallest cell, at chemical potentials midway between those of the film's equilibria with its two neighbouring solids. In rev-vdW-DF2's tests of this slab with Cl, CO and an adatom, a finer k-mesh than the energies' moved an energy of adsorption by up to 0.01 eV (0.9%), a wider cell (where the site was the same) by 0.01 eV (0.9%), and more held layers by 0.04 eV (2.9%), where the percentages are of those energies' mean size.", "method": "Plane-wave PAW DFT. rev-vdW-DF2 made the structures and vibrations, from starts that learned potentials proposed, and r²SCAN+rVV10, optB88-vdW and RPBE are single points on those structures. optB88-vdW is close kin to rev-vdW-DF2, so their agreement shows little, and RPBE has no dispersion, so it binds large fragments too weakly. A star marks what is adsorbed. Each fragment is alone in its cell on a clean face, where a film that grows is crowded and rough. Energies are electronic, with no zero-point energy unless they say so. The slab is Al60Ni30, with its lowest 50 atoms held, in a cell of 1.21 nm² by 27.5 Å, with a dipole correction. Its k-mesh is 2×2 shifted for structures and 3×3 for energies, which are extrapolated from a Gaussian smearing of 0.2 eV. Each energy had a search for lower electronic states. rev-vdW-DF2's also tested for a magnet, and the other methods have spin only where it found one. Free molecules and solids were relaxed in rev-vdW-DF2 too, in cells and meshes of their own, and each method has one cutoff for them and the slab. Atoms count as bonded within 1.22 times the sum of their covalent radii plus 0.1 Å, and hollows of different stacking aren't told apart. Wavenumbers are with the slab held still, so by the reduced mass the stretch of a bond to one of its atoms is too low, by up to about half where that atom is much the lighter.", "search": "The learned potential PET-MAD relaxed 112 starts, which were made by docking it at random sites. It then tried 96 changes to the lowest. Another learned potential relaxed 144 more starts. DFT relaxed 5 of the proposed structures.", "known_errors": ["Against 9 binding energies of H, O and small molecules on Ru, Rh and Ir, derived from measurements, the mean absolute error was 0.33 eV (29% of the mean size) in rev-vdW-DF2, 0.49 (43%) in r²SCAN+rVV10, 0.33 (29%) in optB88-vdW and 0.29 (25%) in RPBE. In rev-vdW-DF2, all of them were too strong. RPBE's error is mostly that of NH₃ and two alkanes, which it binds too weakly or not at all. In rev-vdW-DF2, 7 differences between them of over 0.2 eV (0.61 on average) were 25% off, and 100% had the right sign. So rev-vdW-DF2 missed our pass mark (0.2 eV and 25%, with differences under 50% off and 85% right in sign). Trends between faces are barely tested. No measured case had a halogen, a precursor or a large ligand, or was on Mo or a compound.", "In all 26 whole reactions that were checked against tabulated enthalpies (of metal halides, carbonyls and RuO₄), all four methods put the way from the gaseous precursor to the film too far uphill, by a mean 1.6 to 1.9 eV a molecule (47% to 57% of the mean size). Their spread doesn't show this error, and how it's shared among the steps is unknown.", "A random 75 early fragments were searched again, about three times as hard and from another seed. In rev-vdW-DF2 that found a state over 0.1 eV lower (3% of a mean formation energy) in 6 of them, by at most 0.8 eV. The larger ones among them had had about 50 to 65 starts on PET-MAD, where later ones have 112."], "formation_energy_eV": {"reaction": "Al(solid) + 6 CH4(g) + H2O(g) + NH3(g) → Al(dmap)(CH3)* + 7 H2(g)", "rev-vdW-DF2": 2.05, "r²SCAN+rVV10": 2.54, "optB88-vdW": 1.68, "RPBE": 4.6, "range": "2.92 eV, 107% of their mean size (0.86 eV without RPBE)", "signs": "agree"}, "in_rev-vdW-DF2": {"bonded": "Al to 2 Al; O to 1 Al", "bonds_to_the_slab_Å": {"Al1–Al(s)": [2.54, 3.15], "O12–Al(s)": [1.93]}, "own_bonds_Å": {"Al1–C2": 1.99, "C6–C10": 1.52, "Al1–O12": 1.89, "C10–O12": 1.45, "C10–C13": 1.54, "Al1–N16": 2.1, "C13–N16": 1.49, "N16–C17": 1.48, "N16–C21": 1.48}, "bader_charge_e": -0.58, "bader_charges_e": {"Al1": 1.22, "C2": -0.7, "C6": 0.01, "C10": 0.47, "O12": -1.43, "C13": 0.28, "N16": -1.11, "C17": 0.28, "C21": 0.3}, "work_function_eV": {"clean": 3.87, "with_it": 2.54}, "largest_move_of_a_slab_atom_Å": 0.34, "poses_and_their_eV_above_it_on_the_structures_mesh": [["Al to 2 Al; O to 1 Al", 0.0], ["Al to 2 Al; O to 1 Al", 0.02], ["Al to 3 Al; O to 1 Al", 0.18], ["Al to 3 Al; O to 1 Al", 0.27]], "structure_Å": "Al1 0.00 0.00 2.48; C2 1.50 0.62 3.63; H3 2.44 0.61 3.06; H4 1.68 0.02 4.54; H5 1.35 1.67 3.96; C6 0.79 -3.71 3.55; H7 1.70 -3.15 3.84; H8 1.05 -4.37 2.71; H9 0.47 -4.34 4.39; C10 -0.31 -2.74 3.16; H11 -1.18 -3.32 2.77; O12 0.12 -1.85 2.11; C13 -0.74 -1.89 4.37; H14 0.16 -1.62 4.96; H15 -1.42 -2.47 5.02; N16 -1.38 -0.63 3.94; C17 -2.73 -0.88 3.39; H18 -3.38 -1.33 4.16; H19 -3.16 0.07 3.04; H20 -2.67 -1.57 2.53; C21 -1.49 0.32 5.08; H22 -2.15 -0.09 5.86; H23 -0.49 0.51 5.49; H24 -1.91 1.27 4.71; Al(s) -0.05 -2.20 0.23; Al(s) -0.73 0.76 0.17"}, "run_times": ["a search for a fragment's poses with the learned potential PET-MAD (114 atoms): 1,058 s on 16 vCPUs (AMD EPYC).", "relaxations with a learned potential, and not DFT (114 atoms): 32 s on one shared H100.", "rev-vdW-DF2 relaxation of a slab, 6 runs (90 to 114 atoms): 31 to 421 s each on 16 vCPUs (AMD EPYC, Intel Xeon).", "rev-vdW-DF2 single point on a slab, with a search for lower electronic states, 3 runs (90 to 114 atoms): 22 to 587 s each on 16 vCPUs (AMD EPYC, Intel Xeon).", "r²SCAN+rVV10 single point on a slab, with a search for lower electronic states, 2 runs (90 to 114 atoms): 209 to 224 s each on 16 vCPUs (AMD EPYC, Intel Xeon).", "optB88-vdW single point on a slab, with a search for lower electronic states, 2 runs (90 to 114 atoms): 49 to 123 s each on 16 vCPUs (AMD EPYC, Intel Xeon).", "RPBE single point on a slab, with a search for lower electronic states, 2 runs (90 to 114 atoms): 48 to 205 s each on 16 vCPUs (AMD EPYC, Intel Xeon).", "rev-vdW-DF2 force constants of an adsorbate by finite differences in the DFT code, 4 runs (114 atoms): 675 to 1,216 s each on 16 vCPUs (AMD EPYC, Intel Xeon)."]}